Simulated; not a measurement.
{"formula": "CaZnGe2N4", "space_group": "I-4", "property": "electric field gradients and quadrupole couplings", "method": {"name": "r²SCAN", "program": "dft", "known_error": "In our tests on 74 crystals, 83 quadrupole couplings of various elements lay typically 10% from the measured ones, and within 25% four times in five, though small ones can be far off."}, "notes": ["The gradients are for atoms at rest. Vzz is the tensor's principal value of largest size. A coupling is the size of eQVzz/h, for the isotope's tabulated quadrupole moment Q (Stone, IAEA, INDC(NDS)-0833, 2021). A site's number counts its element's sites in the structure's order.", "The remaining notes are on the crystal's structure and ground state.", "The gap in r²SCAN is typically 20 to 30% too narrow, by our tests."], "structure": {"cell": {"a": 4.967, "c": 8.058}, "sites": [["Ca", "2a", 0, 0, 0], ["Zn", "2c", 0, 0.5, 0.25], ["Ge", "2b", 0, 0, 0.5], ["Ge", "2d", 0, 0.5, 0.75], ["N", "8g", 0.192, 0.2313, 0.6361]], "relaxed_in": "r²SCAN", "starting_structure": "a calculated one from the Open Quantum Materials Database"}, "values": {"sites": {"Ca": {"Vzz_1e21_V_per_m2": 4.39, "asymmetry": 0.0, "isotope": "43Ca", "quadrupole_coupling_size_MHz": 4.33, "highest_NQR_line_MHz": 0.928}, "Zn": {"Vzz_1e21_V_per_m2": 7.88, "asymmetry": 0.0, "isotope": "67Zn", "quadrupole_coupling_size_MHz": 23.3, "highest_NQR_line_MHz": 6.98}, "Ge1": {"Vzz_1e21_V_per_m2": -2.59, "asymmetry": 0.0, "isotope": "73Ge", "quadrupole_coupling_size_MHz": 12.3, "highest_NQR_line_MHz": 2.04}, "Ge2": {"Vzz_1e21_V_per_m2": 5.36, "asymmetry": 0.0, "isotope": "73Ge", "quadrupole_coupling_size_MHz": 25.4, "highest_NQR_line_MHz": 4.23}, "N": {"Vzz_1e21_V_per_m2": -6.11, "asymmetry": 0.48, "Vzz_axis": "at 75° to its shortest bond (to Ge)", "isotope": "14N", "quadrupole_coupling_size_MHz": 3.02, "highest_NQR_line_MHz": 2.62}}}, "ground_state": {"method": "r²SCAN", "program": "dft", "energy_above_hull_meV_per_atom": 83, "magnetic_order": "none"}, "notes_on_the_results": {"notes": ["By Löwdin's projections, N's p orbital along the axis of Vzz holds 1.65 electrons, and the two across it 1.42 each on average. These counts move charge from anions to cations, so they compare only between sites with like neighbours, and to about 0.03 electron. In our tests such counts followed large changes of a gradient, but not always those of about 10%."]}, "run_times": {"this_property": ["r²SCAN single point with electric field gradients (8 atoms, 432 k-points): 12 s on 4 vCPUs (AMD EPYC).", "r²SCAN single point (8 atoms, 432 k-points): 12 s on 4 vCPUs (AMD EPYC).", "Together these used 96 vCPU-seconds."]}}